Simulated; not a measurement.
{"formula": "Ba2RuCuGa6", "space_group": "R-3m", "property": "orbital make-up of the electronic states", "method": {"name": "r²SCAN, with Löwdin's projections of the states", "program": "our DFT code", "known_error": "In our tests on 61 crystals, our DFT code and VASP agreed within 0.05 eV on a centre and 1 point on a share nine times in ten, but another choice of orbitals often changes a share by 10 to 60% of itself, and typically moves a centre by 0.1 eV, or by 0.3 for an early metal's d and 0.7 for a metal's p."}, "notes": ["Our DFT code projects the states on free atoms' orbitals, made orthogonal by Löwdin's method, and our own script averages over energy, so counts and shares are approximate.", "A shell's centre is the mean energy of the middle 80% of its filled states, over all its element's atoms, and its marks are the means around their 10% and 90% points. Its count includes its share of the bonds, so a formally empty shell has one too.", "Energies are from the Fermi level, and states are counted down to −12 eV, or −17 for Ba 5p, Ga 4s and Ga 4p. A shell may have gaps between its marks, so its centre is a mean and needn't be a level. Weight in a distant band can pull a mark far out, and the centre too.", "Densities of states are of both spins, and are converged to about 5%, except beside narrow peaks and in dips. Those at the Fermi level are averaged over about 0.1 eV, so beside a steep edge they take in its tail.", "The rest of the states lies in shells that aren't named, such as most elements' outer s, or in no orbital, as between the atoms. Most metals' empty p shells aren't projected on, so their neighbours' counts and shares take in part of that weight.", "The empty d shell of Ba is projected on for the shares, and not for the counts.", "The d shell of Ba is wide enough to take in part of the neighbours' states, so its weight at the Fermi level can be too high.", "These states are calculated without spin–orbit coupling, which would split Ba 5p."], "structure": {"cell": {"a": 6.598, "c": 17.478}, "sites": [["Ba", "6c", 0, 0, 0.2101], ["Ru", "3a", 0, 0, 0], ["Cu", "3b", 0, 0, 0.5], ["Ga", "18h", 0.1358, 0.8642, 0.6121]], "relaxed_in": "r²SCAN", "starting_structure": "a calculated one from the Alexandria database"}, "values": {"filled_shells": {"Ba 5p": {"electrons_per_atom": 5.9, "centre_eV": -13.96, "lower_mark_eV": -14.2, "upper_mark_eV": -13.1}, "Ru 4d": {"electrons_per_atom": 7.6, "centre_eV": -2.47, "lower_mark_eV": -4.6, "upper_mark_eV": -0.7}, "Cu 3d": {"electrons_per_atom": 9.7, "centre_eV": -3.68, "lower_mark_eV": -4.4, "upper_mark_eV": -2.9}, "Ga 4s": {"electrons_per_atom": 1.2, "centre_eV": -6.41, "lower_mark_eV": -9.2, "upper_mark_eV": -2.7}, "Ga 4p": {"electrons_per_atom": 2.3, "centre_eV": -3.11, "lower_mark_eV": -8.4, "upper_mark_eV": -0.6}}, "states_at_the_fermi_level_per_eV_per_atom": 0.45, "mean_states_per_eV_per_atom_in_ranges_from_the_fermi_level": {"−1.5 to 0 eV": 0.45, "−0.3 to 0 eV": 0.4, "0 to 0.3 eV": 0.49, "0 to 1.5 eV": 0.41}, "shares_at_the_fermi_level_percent": {"Ga 4p": 47, "Ru 4d": 25, "Ba 5d": 13, "Ga 4s": 7, "Cu 3d": 3, "the rest": 5}, "states_at_the_fermi_level_per_eV_per_atom_of_its_element": {"Ba 5d": 0.29, "Ru 4d": 1.14, "Cu 3d": 0.12, "Ga 4s": 0.049, "Ga 4p": 0.35}}, "ground_state": {"method": "r²SCAN", "program": "our DFT code", "energy_above_hull_meV_per_atom": 83, "magnetic_order": "none"}, "notes_on_the_results": {"notes": ["Within 1.5 eV of the Fermi level the density of states, per eV and atom and averaged over about 0.1 eV, is highest (0.60) at −0.75 eV. Within 1.5 eV of the Fermi level it is lowest (0.31) at +1.00 eV.", "The remaining notes are on the crystal's structure and ground state.", "The crystal's relaxation began in space group C2/m with 10 atoms in the primitive cell, and ended within 0.03 Å of the higher symmetry of space group R-3m."]}, "run_times": {"this_property": ["Our DFT code, r²SCAN single point with density of states, 2 runs (10 atoms, 7×7×7 k-mesh, 12×12×12 k-mesh for the density of states): 55 to 89 s each on 16 vCPUs.", "Of these, the runs added for the analysis of the shells (methods run: r²SCAN) used 24 vCPU-minutes.", "Of these, the runs added for the analysis of the Fermi level (methods run: r²SCAN) used 15 vCPU-minutes.", "A calculation may also rest on runs that weren't added for it."]}}